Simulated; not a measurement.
{"material": "amorphous Zn₃₉Sn₃₁Mg₃₀ oxide", "family": "amorphous oxide semiconductors", "design": {"base": "Zn", "second": "Mg", "second_percent": 30, "third": "Sn", "third_percent": 31, "fourth": null, "fourth_percent": 0}, "nominal_atomic_percent": {"Mg": 12.99, "O": 56.71, "Sn": 13.42, "Zn": 16.88}, "method": "The learned potential PET-MAD-S 1.6 cooled 6 melts of about 100 atoms (starting temperature 3200 to 3800 K) at 71 to 83 K/ps, with its pressure corrected to DFT's, to 45% of their starting temperature, and then to 300 K in a few ps. r²SCAN+rVV10 then relaxed each glass's atoms and volume at 0 K. Springs kept the hot anions from pairing. So fast a quench leaves more disorder than a real glass has, and the composition may really crystallise or unmix. VASP then calculated the cells in r²SCAN+rVV10 at one k-point, without spin. A cell counts as relaxed if no force is over 0.15 eV/Å. A learned potential proposes how the ions follow a strain or a field, and directions in which it slides are pinned. That can leave one cell's modulus a fifth too high. The moduli are Voigt's averages, an upper bound. Neighbours are counted within 1.32 times the cation's usual distance to its three nearest anions, and their means are over the cations. The mean bond length averages each kind of bond's median. The formation energy is from the elements' crystals and molecules, whose runs had their own cutoff and k-meshes, with no correction. The electrons' responses are plain r²SCAN's. ε∞ is from our DFT code, by perturbation theory on a 3×3×3 mesh, with the cells as VASP had relaxed them. The ions' part of κ is VASP's, with Born charges from a finite field at one k-point. The spectrum is VASP's, of independent electrons on a 3×3×3 mesh, with the empty bands raised by HSE06's shift. Tauc's line is fitted where α is 30,000 to 200,000 per cm, and no gap is given where it ends well below the cells' lowest transitions. The index is at 633 nm, from our DFT code's ε∞, with that spectrum's dispersion.", "check_against_measurements": {"summary": "Against measurements on dense films and bulk glasses of oxides and oxynitrides, this method's mean error, and its root-mean-square error in a change, were: density 1% low and 5% (45 cases); Young's modulus 18% low and 21% (29 cases); index 1% high and 3% (34 cases); dielectric constant κ 3% low and 37% (76 cases); Tauc gap 13% low and 23% (31 cases, and 1 with no value). Over amorphous materials of all sorts, they were 1% high and 2% for 50 bond lengths, and 1% high and 13% for 53 coordination numbers. No formation energy or thermal conductivity was compared. Those cases had ε∞ from VASP's finite field at one k-point, so the index and κ with our DFT code's ε∞ haven't been compared with measurements.", "properties": {"density": {"bar": "met", "least_change_taken_as_resolved": "12%"}, "Young's modulus": {"bar": "missed, with an error in a change of 21% (23% among films), against a bar of 11% and 64% for predicting no change", "least_change_taken_as_resolved": "26%"}, "refractive index": {"bar": "missed, with an error in a change of 4.1% among films, against a bar of 3.5% and 19% for predicting no change", "least_change_taken_as_resolved": "7%"}, "dielectric constant κ": {"bar": "missed, with an error in a change of 37% (45% among films), against a bar of 15% and 90% for predicting no change", "least_change_taken_as_resolved": "57%"}, "mean bond length": {"bar": "missed, with an error in a change of 2.7% among films, against a bar of 2% and 22% for predicting no change", "least_change_taken_as_resolved": "4%"}, "mean coordination number": {"bar": "missed, with an error in a change of 13% (15% among films), against a bar of 10% and 69% for predicting no change", "least_change_taken_as_resolved": "17%"}}}, "density_g_per_cm3": {"mean": 5.437, "standard_error": 0.052, "cells": 6}, "youngs_modulus_gpa": {"mean": 123.375, "standard_error": 3.329, "cells": 6}, "refractive_index": {"mean": 2.004, "standard_error": 0.013, "cells": 4}, "static_dielectric_constant": {"mean": 13.365, "standard_error": 0.689, "cells": 4}, "mean_coordination": {"mean": 5.027, "standard_error": 0.046, "cells": 6}, "mean_bond_length_angstrom": {"mean": 2.037, "standard_error": 0.004, "cells": 6}, "formation_energy_ev_per_atom": {"mean": -1.999, "standard_error": 0.007, "cells": 6}, "reuss_lower_bound_on_youngs_modulus_gpa": 112.986, "neighbours": {"Mg": {"O": {"number": 5.0, "median_distance_angstrom": 2.034}}, "O": {"Mg": {"number": 1.14, "median_distance_angstrom": 2.034}, "Sn": {"number": 1.36, "median_distance_angstrom": 2.064}, "Zn": {"number": 1.336, "median_distance_angstrom": 2.012}}, "Sn": {"O": {"number": 5.741, "median_distance_angstrom": 2.064}}, "Zn": {"O": {"number": 4.48, "median_distance_angstrom": 2.012}}}, "notes_on_the_results": {"remarks": ["HSE06's highest filled and lowest empty levels at Γ, which may be a defect's, lie 2.61, 2.83, 2.95, 2.61 eV apart in the cells. It puts the six levels on each side of the gap 1.19 eV further apart, on average, than r²SCAN does.", "No Tauc gap is given, since the fitted line ends below the cells' lowest transitions.", "The cells' own indices are 2.010, 2.023, 1.966, 2.019, and those cells' mean density is 5.447 g/cm³."]}, "run_times": ["r²SCAN response to a field in our DFT code, 4 runs (99 to 102 atoms): 25 to 27 s each on one H100."]}